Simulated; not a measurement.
{"formula": "CuNbO3", "space_group": "P2_1/c", "property": "Seebeck coefficient against doping and temperature", "of": {"carriers": "holes"}, "method": {"name": "Boltzmann equation at a constant relaxation time, on r²SCAN's bands with spin–orbit coupling", "program": "The DFT code and BoltzTraP2 26.3.1", "known_error": "In our tests on 18 doped crystals with gaps under 1 eV in r²SCAN, it missed 76 measured coefficients by 24 μV/K in the median, and nine in ten by under 100."}, "notes": ["BoltzTraP2 interpolated the bands from 255 k-points that symmetry leaves distinct, and misses further points near the edges by about 1 meV.", "Each mass is that of one parabolic band with as many holes and the same conductivity or Seebeck coefficient. Those are of the holes alone, and count the undoped crystal's own among them.", "The values without an axis are for grains of all orientations side by side. In so low a symmetry the axes are the conductivity's principal ones, which are found anew at each doping and temperature.", "While one sign of carrier conducts, the coefficient depends on how the relaxation time changes with energy, and not on its length. The second set of values has scattering in proportion to the density of states, which in doped crystals missed measurements by more, nearly always falling short, and sometimes had the wrong sign.", "Doping only moves the Fermi level in the static crystal's bands, which is crude at 10²¹ per cm³. Phonon drag and polarons are left out, and whether the crystal can be so doped or so heated isn't calculated.", "The remaining notes are on the crystal's structure and ground state.", "A real form can lie above another if it is made at high pressure or temperature. DFT can also misrank two forms, as r²SCAN puts rutile above anatase, and hcp Co above bcc.", "r²SCAN binds monovalent Cu in oxides too weakly against divalent Cu and the metal, by about 0.1 eV for each Cu atom in our test against measurement. So it makes Cu₂O unstable against CuO and Cu, though the real one is stable.", "r²SCAN puts Cu's and Ag's filled d levels too high, so such a compound's gap is typically 0.8 to 1.5 eV too narrow, and can close."], "caution": "Some of these results are doubtful; see the notes after them.", "structure": {"cell": {"a": 5.65, "b": 5.115, "c": 7.685, "beta": 95.34}, "sites": [["Cu", "4e", 0.2401, 0.2302, 0.0026], ["Nb", "4e", 0.2584, 0.7321, 0.2815], ["O", "4e", 0.0527, 0.0646, 0.8079], ["O", "4e", 0.2469, 0.6215, 0.0056], ["O", "4e", 0.437, 0.0549, 0.1917]], "relaxed_in": "r²SCAN", "starting_structure": "a calculated one from the Open Quantum Materials Database"}, "values": {"net_doping_per_cm3": [1e+18, 1e+19, 1e+20, 1e+21], "seebeck_coefficient_microvolt_per_K": {"300 K": [728, 530, 333, 145], "600 K": [542, 597, 402, 205], "900 K": [-409, -127, 412, 242]}, "seebeck_coefficient_with_scattering_by_density_of_states_microvolt_per_K": {"300 K": [677, 479, 282, 97], "600 K": [-188, 531, 356, 161], "900 K": [-476, -449, 258, 201]}, "seebeck_coefficient_by_axis_microvolt_per_K": {"best conducting": {"300 K": [730, 532, 334, 144], "600 K": [615, 594, 398, 200], "900 K": [-479, 13, 416, 236]}, "second": {"300 K": [704, 506, 309, 122], "600 K": [395, 585, 393, 203], "900 K": [-318, -282, 398, 251]}, "third": {"300 K": [777, 579, 381, 186], "600 K": [550, 623, 428, 224], "900 K": [-449, -165, 419, 248]}}, "conductivity_over_relaxation_time_1e18_per_ohm_m_s": {"300 K": [0.0079, 0.079, 0.78, 7.0], "600 K": [0.0061, 0.051, 0.5, 4.6], "900 K": [0.14, 0.1, 0.34, 3.1]}, "conductivity_over_relaxation_time_by_axis_1e18_per_ohm_m_s": {"best conducting": {"300 K": [0.014, 0.14, 1.4, 12], "600 K": [0.01, 0.088, 0.87, 7.9], "900 K": [0.17, 0.14, 0.57, 5.2]}, "second": {"300 K": [0.007, 0.07, 0.68, 5.4], "600 K": [0.0051, 0.039, 0.38, 3.4], "900 K": [0.16, 0.11, 0.26, 2.3]}, "third": {"300 K": [0.0029, 0.029, 0.3, 3.2], "600 K": [0.0031, 0.026, 0.26, 2.4], "900 K": [0.08, 0.058, 0.19, 1.7]}}, "undoped_seebeck_coefficient_microvolt_per_K": {"600 K": -500, "900 K": -429}, "undoped_seebeck_coefficient_with_scattering_by_density_of_states_microvolt_per_K": {"600 K": -681, "900 K": -474}, "undoped_seebeck_coefficient_by_axis_microvolt_per_K": {"best conducting": {"600 K": -375, "900 K": -490}, "second": {"600 K": -623, "900 K": -345}, "third": {"600 K": -508, "900 K": -468}}, "undoped_conductivity_over_relaxation_time_1e18_per_ohm_m_s": {"600 K": 0.0056, "900 K": 0.15}, "undoped_conductivity_over_relaxation_time_by_axis_1e18_per_ohm_m_s": {"best conducting": {"600 K": 0.0071, "900 K": 0.18}, "second": {"600 K": 0.007, "900 K": 0.17}, "third": {"600 K": 0.0027, "900 K": 0.085}}, "undoped_carriers_of_each_sign_per_cm3": {"600 K": 2e+17, "900 K": 5.8e+18}, "fermi_level_below_the_valence_band_top_eV": {"300 K": [-0.16, -0.1, -0.04, 0.03], "600 K": [-0.38, -0.26, -0.14, -0.02], "900 K": [-0.49, -0.43, -0.27, -0.09]}, "conductivity_mass_in_electron_masses": {"300 K": [3.6, 3.6, 3.6, 4.0], "600 K": [5.6, 5.6, 5.6, 6.2], "900 K": [8.5, 8.5, 8.5, 9.2]}, "seebeck_mass_in_electron_masses": {"300 K": [6.2, 6.2, 6.1, 5.8], "600 K": [5.3, 5.3, 5.3, 5.0], "900 K": [4.8, 4.8, 4.7, 4.6]}, "highest_power_factor_over_relaxation_time_1e10_W_per_m_K2_s": {"300 K": 15, "600 K": 19, "900 K": 18}, "doping_at_that_power_factor_per_cm3": {"300 K": 7e+20, "600 K": 1e+21, "900 K": 1e+21}, "seebeck_coefficient_at_that_power_factor_microvolt_per_K": {"300 K": 171, "600 K": 205, "900 K": 242}, "gap_of_these_bands_eV": 0.81}, "ground_state": {"method": "r²SCAN", "program": "dft", "energy_above_hull_meV_per_atom": 73, "magnetic_order": "none"}, "notes_on_the_results": {"notes": ["The undoped crystal's own electrons and holes change the coefficient by 10 μV/K or more up to 10¹⁸ per cm³ at 600 K and up to 10²⁰ at 900 K, and the second set's often at heavier doping and lower temperature too. Those values, of which some even have their sign reversed, hang on the gap, and on giving electrons and holes the same relaxation time. r²SCAN usually makes a gap too narrow. HSE06 gives these bands a gap of 1.80 eV.", "The bands have a gap of 0.81 eV, against a gap of 0.82 eV without spin–orbit coupling.", "Within 0.3 eV of their top, the valence bands have maxima at the zone-boundary point k = (0, 0.5, 0) (one valley, shared by 2 bands), at the zone-boundary point k = (0, 0.5, 0.5) (one valley, shared by 2 bands, 0.19 eV lower) and at Γ (one valley, 0.24 eV lower). Here k is in the reciprocal axes of the conventional cell. Valleys with a barrier of under 15 meV between them count as one.", "The undoped values hang on the gap, and the coefficient above all on the assumption that electrons and holes have the same relaxation time. At 300 K the gap is too wide for the sums to give them.", "The highest power factor is sought among the dopings of 10¹⁷ to 10²¹ per cm³ that give the coefficient the carriers' own sign, and leave the Fermi level within 0.5 eV of the gap. At 600 and 900 K it is still rising at one of those limits.", "The remaining notes are on the crystal's structure and ground state.", "Another structure of this formula, a measured one (COD 1530352) in space group C2/m, lies 41 meV per atom below the crystal."]}, "run_times": {"this_property": ["r²SCAN+SOC single point with band energies, 4 runs (20 atoms, 80 k-points): from 21 s (bands at 7 k-points) to 1.7 min (bands at 117 k-points) on 16 vCPUs (Intel Xeon), summing to 5.2 min.", "BoltzTraP2, band interpolation and Boltzmann transport (20 atoms, 25 bands, 255 irreducible k-points): 9 s on 4 vCPUs (AMD EPYC).", "BoltzTraP2, band interpolation and search for valleys (20 atoms, 25 bands, 255 irreducible k-points): 5 s on 4 vCPUs (AMD EPYC).", "Together these used 84 vCPU-minutes."]}}